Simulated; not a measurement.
{"formula": "YCu7O12", "space_group": "Im-3", "property": "Bader charges", "method": {"name": "r²SCAN, with Bader's analysis of the density", "program": "our DFT code", "known_error": "In our tests on over 100 crystals, our DFT code's and VASP's mean charges of an element differed by 0.01 e in the median, and by about 0.3 e at most, in perchlorates, where our DFT code's match a calculation with all the electrons."}, "notes": ["Sites are numbered by element in the order of the structure's list, and are given only where an element's atoms differ by 0.05 e or more.", "A Bader charge is not an oxidation state: in a salt it's usually smaller, and in an alloy it also counts how the atoms share the space.", "Our own script averages the atoms' charges, and gives any maximum of the density on a bond between two like atoms of a non-metal or metalloid to those atoms.", "The remaining notes are on the crystal's structure and ground state.", "r²SCAN can choose the wrong magnetic order, or give one to a crystal that really has none."], "caution": "The crystal's structure or ground state is in some doubt; see the notes after the results.", "structure": {"cell": {"a": 7.226}, "sites": [["Y", "2a", 0, 0, 0], ["Cu", "6b", 0, 0.5, 0.5], ["Cu", "8c", 0.25, 0.25, 0.25], ["O", "24g", 0, 0.1691, 0.3075]], "relaxed_in": "r²SCAN", "starting_structure": "a calculated one from the Materials Project"}, "values": {"mean_charges_e": {"Y": 2.28, "Cu": 1.4, "O": -1.01}, "charges_of_unlike_sites_e": {"Cu1": 1.33, "Cu2": 1.45}, "mean_basin_volumes_Å3": {"Y": 11.6, "Cu": 7.8, "O": 10.2}}, "ground_state": {"method": "r²SCAN", "program": "our DFT code", "energy_above_hull_meV_per_atom": 24, "magnetic_order": "antiferromagnetic"}, "notes_on_the_results": {"notes": ["The remaining notes are on the crystal's structure and ground state.", "Without a U, the gap in r²SCAN of a compound with moments on an open d shell can be several times too narrow."]}, "run_times": {"this_property": ["Our DFT code, r²SCAN single point with Bader charges (40 atoms, 5×5×5 k-mesh, spin-polarised): 32 s on 16 vCPUs (AMD EPYC)."]}}